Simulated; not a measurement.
{"formula": "Y3Mg2Au3Cd", "space_group": "Amm2", "property": "orbital make-up of the electronic states", "method": {"name": "r²SCAN, with Löwdin's projections of the states", "program": "our DFT code", "known_error": "In our tests on 61 crystals, our DFT code and VASP agreed within 0.05 eV on a centre and 1 point on a share nine times in ten, but another choice of orbitals often changes a share by 10 to 60% of itself, and typically moves a centre by 0.1 eV, or by 0.3 for an early metal's d and 0.7 for a metal's p."}, "notes": ["Our DFT code projects the states on free atoms' orbitals, made orthogonal by Löwdin's method, and our own script averages over energy, so counts and shares are approximate.", "A shell's centre is the mean energy of the middle 80% of its filled states, over all its element's atoms, and its marks are the means around their 10% and 90% points. Its count includes its share of the bonds, so a formally empty shell has one too.", "In our tests against measurement (in arXiv:1505.05245 and arXiv:2007.11150), r²SCAN put the d states of Zn and Cd 1.6 to 3.2 eV too high.", "Energies are from the Fermi level, and states are counted down to −12 eV, or −17 for Y 4d and Cd 4d. A shell may have gaps between its marks, so its centre is a mean and needn't be a level. Weight in a distant band can pull a mark far out, and the centre too.", "Densities of states are of both spins, and are converged to about 5%, except beside narrow peaks and in dips. Those at the Fermi level are averaged over about 0.1 eV, so beside a steep edge they take in its tail.", "The d shell of Y is wide enough to take in part of the neighbours' states, so its weight in the filled states and at the Fermi level can be too high.", "These states are calculated without spin–orbit coupling, which would split Au 5d."], "caution": "Some of these results are doubtful; see the notes after them.", "structure": {"cell": {"a": 4.043, "b": 13.127, "c": 7.651}, "sites": [["Y", "2a", 0, 0, 0], ["Y", "4d", 0, 0.2005, 0.3742], ["Mg", "4e", 0.5, 0.1236, 0.7064], ["Au", "2a", 0, 0, 0.598], ["Au", "4e", 0.5, 0.1709, 0.0748], ["Cd", "2b", 0.5, 0, 0.3308]], "relaxed_in": "r²SCAN", "starting_structure": "a guess, made by putting other elements into another crystal's structure, and relaxing or resizing it with learned potentials"}, "values": {"filled_shells": {"Y 4d": {"electrons_per_atom": 2.3, "centre_eV": -2.1, "lower_mark_eV": -5.4, "upper_mark_eV": -0.2}, "Au 5d": {"electrons_per_atom": 9.6, "centre_eV": -5.11, "lower_mark_eV": -5.6, "upper_mark_eV": -4.7}, "Cd 4d": {"electrons_per_atom": 9.9, "centre_eV": -9.05, "lower_mark_eV": -9.1, "upper_mark_eV": -8.9}}, "states_at_the_fermi_level_per_eV_per_atom": 0.67, "mean_states_per_eV_per_atom_in_ranges_from_the_fermi_level": {"−1.5 to 0 eV": 0.51, "−0.3 to 0 eV": 0.75, "0 to 0.3 eV": 0.74, "0 to 1.5 eV": 0.54}, "shares_at_the_fermi_level_percent": {"Y 4d": 57, "Au 5d": 3, "the rest": 40}, "states_at_the_fermi_level_per_eV_per_atom_of_its_element": {"Y 4d": 1.15, "Au 5d": 0.06, "Cd 4d": 0.007}}, "ground_state": {"method": "r²SCAN", "program": "our DFT code", "energy_above_hull_meV_per_atom": 0, "magnetic_order": "none"}, "notes_on_the_results": {"notes": ["Within 1.5 eV of the Fermi level the density of states, per eV and atom and averaged over about 0.1 eV, is highest (0.86) at −0.30 eV. It stays above half of that from −0.68 to +0.68 eV. Within 1.5 eV of the Fermi level it is lowest (0.24) at −1.45 eV.", "The rest of the states lies in shells that aren't named, such as most elements' outer s, or in no orbital, as between the atoms. At the Fermi level it is so large that the named shells are a poor description. Most metals' empty p shells aren't projected on, so their neighbours' counts and shares take in part of that weight."]}, "run_times": {"this_property": ["Our DFT code, r²SCAN single point with density of states (9 atoms, 324 k-points, 1,600-point k-mesh for the density of states): 84 s on 16 vCPUs (Intel Xeon)."]}}